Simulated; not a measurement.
{"formula": "C13H15N3O8", "space_group": "P-1", "property": "relaxed structure and formation energy", "method": {"name": "r²SCAN+rVV10", "program": "dft", "known_error": "On molecular and organic crystals with hydrogen in our tests, none with a Hubbard U, it put 14 formation energies 0.1 eV per atom below their measured enthalpies, and made volumes 5% too small, on average. Its competing phases and elements may have used any of our builds. Put on one zero, their energies agreed within 0.13 meV per atom in nine of ten, but about one magnetic run in fifty ended in another state."}, "notes": ["DFT took every step of the relaxation. No distortion of lower symmetry was looked for, except any that an order of spins or orbitals brings, so the crystal may be unstable against one.", "The hull is built from a list of measured and predicted phases of these elements, in the same method. Most of those were relaxed by a learned potential and then loosely by DFT, which in a few left the potential's cell as it was.", "The formation energy leaves out zero-point energy, which matters with so much hydrogen, and in our tests those of compounds rich in N–H bonds lay 0.06 to 0.19 eV per atom below their measured enthalpies.", "The cohesive energy is relative to free atoms, and not to free molecules.", "An organic compound can lie far above the hull and still keep, since its bonds change only over high barriers.", "The groups are judged by their atoms' distances, and leave out bonds to metals.", "A label such as C1 counts that element's sites, in the structure's order.", "The formation energy is relative to graphite, H₂ molecules, O₂ molecules and N₂ molecules.", "Our list of phases has no other structure of this formula, so none was compared.", "In a crystal of molecules, the gap in r²SCAN+rVV10 was typically 35 to 45% narrower than by G₀W₀ in our tests."], "caution": "Some of these results are doubtful; see the notes after them.", "structure": {"cell": {"a": 7.826, "b": 9.435, "c": 9.548, "alpha": 89.99, "beta": 89.92, "gamma": 100.88}, "sites": [["C", "2i", 0.0013, 0.1522, 0.3803], ["C", "2i", 0.0133, 0.5316, 0.8139], ["C", "2i", 0.0205, 0.2238, 0.0362], ["C", "2i", 0.0432, -0.0134, 0.6751], ["C", "2i", 0.1444, 0.7518, 0.9266], ["C", "2i", 0.1619, 0.6281, 0.8523], ["C", "2i", 0.1514, 0.4457, 0.1502], ["C", "2i", 0.1672, 0.3233, 0.0735], ["C", "2i", 0.2439, 0.9917, 0.3268], ["C", "2i", 0.29, 0.1331, 0.3808], ["C", "2i", 0.2994, 0.8603, 0.9628], ["C", "2i", 0.3636, 0.8873, 0.2894], ["C", "2i", 0.4701, 0.2188, 0.4177], ["H", "2i", -0.0682, 0.5577, 0.3723], ["H", "2i", 0.032, 0.1274, 0.9783], ["H", "2i", 0.0795, 0.6714, 0.2702], ["H", "2i", 0.0964, 0.7832, 0.5973], ["H", "2i", 0.1387, 0.3645, 0.7648], ["H", "2i", 0.1769, 0.0357, 0.6991], ["H", "2i", 0.2144, 0.4105, 0.4534], ["H", "2i", 0.2656, 0.5226, 0.1821], ["H", "2i", 0.2891, 0.6077, 0.824], ["H", "2i", 0.2955, 0.3063, 0.0442], ["H", "2i", 0.3045, 0.5643, 0.4997], ["H", "2i", 0.4034, 0.3779, 0.654], ["H", "2i", 0.4507, 0.3026, 0.7836], ["H", "2i", 0.4326, 0.9501, 0.6597], ["H", "2i", 0.4509, 0.0992, 0.0317], ["O", "2i", 0.1898, 0.5035, 0.485], ["O", "2i", 0.2872, 0.9821, 0.0043], ["O", "2i", 0.2987, 0.7629, 0.2554], ["O", "2i", 0.3775, 0.3691, 0.7537], ["O", "2i", 0.3953, 0.8368, 0.6054], ["O", "2i", 0.4487, 0.8184, 0.9457], ["O", "2i", 0.4713, 0.0672, 0.7102], ["O", "2i", 0.4793, 0.3401, 0.4685], ["N", "2i", 0.0334, 0.407, 0.7308], ["N", "2i", 0.0769, 0.9348, 0.3008], ["N", "2i", 0.1654, 0.2093, 0.4073]], "relaxed_in": "r²SCAN+rVV10", "before_relaxation": {"source": "a measured one from the Crystallography Open Database", "space_group": "P-1", "cell": {"a": 7.892, "b": 9.49, "c": 10.115, "alpha": 91.83, "beta": 91.46, "gamma": 100.35}, "sites": [["C", "2i", 0.0015, 0.14, 0.3732], ["C", "2i", 0.0036, 0.5338, 0.8145], ["C", "2i", 0.0171, 0.2247, 0.0331], ["C", "2i", 0.0372, 0.0004, 0.6744], ["C", "2i", 0.1412, 0.752, 0.924], ["C", "2i", 0.153, 0.6295, 0.8481], ["C", "2i", 0.1549, 0.4447, 0.1438], ["C", "2i", 0.1649, 0.3235, 0.0662], ["C", "2i", 0.2503, 0.988, 0.3238], ["C", "2i", 0.2901, 0.1315, 0.37], ["C", "2i", 0.2992, 0.8597, 0.9575], ["C", "2i", 0.3733, 0.8856, 0.29], ["C", "2i", 0.4679, 0.2242, 0.3992], ["H", "2i", 0.0136, 0.5664, 0.3613], ["H", "2i", 0.0246, 0.1495, 0.9825], ["H", "2i", 0.0737, 0.6741, 0.2541], ["H", "2i", 0.0878, 0.805, 0.6051], ["H", "2i", 0.121, 0.3853, 0.7298], ["H", "2i", 0.1562, 0.0504, 0.6896], ["H", "2i", 0.2212, 0.4361, 0.4588], ["H", "2i", 0.2522, 0.519, 0.164], ["H", "2i", 0.2634, 0.612, 0.8193], ["H", "2i", 0.273, 0.3106, 0.0341], ["H", "2i", 0.2933, 0.5599, 0.5053], ["H", "2i", 0.4109, 0.4036, 0.6738], ["H", "2i", 0.4212, 0.3076, 0.7636], ["H", "2i", 0.4365, 0.9641, 0.6514], ["H", "2i", 0.4508, 0.0956, 0.0371], ["O", "2i", 0.1904, 0.5097, 0.4851], ["O", "2i", 0.284, 0.9812, 0.0022], ["O", "2i", 0.3134, 0.7647, 0.2478], ["O", "2i", 0.3627, 0.3709, 0.738], ["O", "2i", 0.3981, 0.8316, 0.607], ["O", "2i", 0.4443, 0.8223, 0.9372], ["O", "2i", 0.465, 0.0708, 0.6955], ["O", "2i", 0.4742, 0.3488, 0.4294], ["N", "2i", 0.0135, 0.4093, 0.7275], ["N", "2i", 0.085, 0.9239, 0.3019], ["N", "2i", 0.1633, 0.2049, 0.3947]]}}, "values": {"formation_energy_eV_per_atom": -0.497, "energy_above_hull_meV_per_atom": 184, "cohesive_energy_eV_per_atom": 4.92, "band_gap_eV": 3.21, "gap_is_direct": false, "least_direct_gap_eV": 3.22, "density_g_per_cm3": 1.64, "volume_Å3_per_atom": 8.88, "magnetic_order": "none", "covalent_groups_of_non_metals_per_formula_unit": {"C6H3N2O4": 1, "C7H8NO2": 1, "H2O": 2}, "dimensions_of_bonding": 0, "is_polar": false, "nearest_neighbours_Å": {"H–O": 0.97, "H–N": 1.04, "C–H": 1.08, "C–O": 1.23, "C–N": 1.32, "C–C": 1.38}, "neighbours": {"C1 and C4": "1 H at 1.08 to 1.09 Å, 1 N at 1.32 Å and 1 C at 1.39 Å (N–C–C 121°)", "C2, C9 and C10": "2 C at 1.38 to 1.53 Å and 1 N at 1.34 to 1.45 Å", "C3, C6, C7 and C8": "1 H at 1.08 Å and 2 C at 1.38 to 1.40 Å (C–C–C 119 to 120°)", "C5": "3 C (1 at 1.39, 1 at 1.40 and 1 at 1.47 Å)", "C11, C12 and C13": "2 O at 1.23 to 1.31 Å (122 to 123° apart) and 1 C at 1.47 to 1.53 Å", "H1": "1 N at 1.06 Å, facing 1 O at 1.70 Å (N–H···O 161°)", "H2, H4, H6, H8, H9 and H10": "1 C at 1.08 to 1.09 Å", "H3 and H5": "1 N at 1.04 Å, facing 1 O at 1.77 to 1.86 Å (N–H···O 147 to 163°)", "H7": "1 O at 0.98 Å, facing 1 N at 1.92 Å (O–H···N 157°)", "H11 and H12": "1 O at 0.97 to 0.98 Å, facing 1 O at 1.79 to 1.92 Å (O–H···O 162 to 175°)", "H13": "1 O at 0.97 Å, facing 1 O at 2.20 Å (O–H···O 143°)", "H14": "2 O at 1.17 and 1.19 Å (178° apart)", "H15": "1 O at 1.02 Å, facing 1 O at 1.55 Å (O–H···O 175°)", "O1 and O4": "2 H at 0.97 to 0.98 Å (102 to 105° apart)", "O2, O3 and O8": "1 C at 1.23 to 1.24 Å", "O5 and O7": "1 H at 1.17 to 1.19 Å and 1 C at 1.28 Å", "O6": "1 H at 1.02 Å and 1 C at 1.31 Å", "N1": "3 H (2 at 1.04 and 1 at 1.06 Å) and 1 C at 1.45 Å", "N2 and N3": "2 C at 1.32 to 1.34 Å (119 to 120° apart)"}, "lowest_mixture_of_other_formulas": [{"formula": "(NH4)4(CO3)(HCO3)2·H2O", "space_group": "Fmm2", "share_of_atoms": 0.474, "formation_energy_eV_per_atom": -0.915, "structure_is_from": "the Materials Project"}, {"formula": "C", "share_of_atoms": 0.269}, {"formula": "NH4HCO3", "space_group": "Pccn", "share_of_atoms": 0.256, "formation_energy_eV_per_atom": -0.965, "structure_is_from": "the Materials Project"}], "energy_above_that_mixture_meV_per_atom": 184}, "measured": ["Measured at 298 K: a = 7.892 Å, b = 9.490 Å, c = 10.115 Å, α = 91.83°, β = 91.46° and γ = 100.35° (Smith et al., Acta Crystallographica C, 1995; COD 2004280). The relaxed volume is 7.0% smaller. In the measured cell, the relaxed fractional coordinates put the farthest atom 0.65 Å from its measured place."], "notes_on_the_results": {"notes": ["Its volume ends 7% smaller than in the measured structure from which it began. The calculation leaves out thermal and zero-point expansion.", "The strongest bonds, judged by their lengths, form separate C₇H₈O₂N, C₆H₃O₄N₂ and H₂O groups, and the shortest contact between those is H–O at 1.55 Å. That joins two of one kind of part, and not parts of different kinds. Between atoms other than H it is O–O at 2.56 Å.", "Started from a learned potential's guess instead, DFT ends with 18 of the 78 atoms over 0.15 Å from the places that are given, by up to 0.83 Å for H, in a cell that is strained by up to 8%. That is 32 meV lower for all 78 atoms together, though on another k-mesh.", "No moments survive from a start with parallel spins.", "The band gap is indirect, from the zone-boundary point k = (0.5, −0.5, 0.5) to the zone-boundary point k = (0.5, 0, 0.5). The least direct gap lies at the zone-boundary point k = (0.5, −0.5, 0.5). Here k is in the reciprocal axes of the conventional cell."]}, "run_times": {"relaxation_and_ground_state": ["The learned potential PET-MAD, first guess at the structure, which DFT may not use (78 atoms): 42 s on 4 vCPUs (Intel Xeon).", "r²SCAN+rVV10 single point, 2 runs (78 atoms, spin-polarised): 19 s (12 k-points) and 27 s (18 k-points) on 16 vCPUs (Intel Xeon).", "r²SCAN+rVV10 relaxation, 7 runs (78 atoms): from 14 s (12 k-points, 2 steps) to 66 s (16 k-points, 13 steps) on 16 vCPUs (Intel Xeon), summing to 4.6 min.", "r²SCAN+rVV10 single point with band energies, 3 runs (78 atoms, 16 k-points): from 23 s (bands at 15 k-points) to 70 s (bands at 96 k-points) on 16 vCPUs (Intel Xeon), summing to 2.0 min.", "Together these used 2.0 vCPU-hours."]}}